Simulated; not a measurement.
{"formula": "Ba2Pd3CuGe4", "space_group": "P-4m2", "property": "Bader charges", "method": {"name": "r²SCAN, with Bader's analysis of the density", "program": "our DFT code", "known_error": "In our tests on over 100 crystals, our DFT code's and VASP's mean charges of an element differed by 0.01 e in the median, and by about 0.3 e at most, in perchlorates, where our DFT code's match a calculation with all the electrons."}, "notes": ["Sites are numbered by element in the order of the structure's list, and are given only where an element's atoms differ by 0.05 e or more.", "A Bader charge is not an oxidation state: in a salt it's usually smaller, and in an alloy it also counts how the atoms share the space.", "Our own script averages the atoms' charges, and gives any maximum of the density on a bond between two like atoms of a non-metal or metalloid to those atoms.", "Electrons between the atoms, as in an electride, count as an atom's unless the density has a maximum there."], "structure": {"cell": {"a": 4.493, "c": 10.35}, "sites": [["Ba", "2g", 0, 0.5, 0.2505], ["Pd", "1a", 0, 0, 0], ["Pd", "2g", 0, 0.5, 0.6234], ["Cu", "1b", 0.5, 0.5, 0], ["Ge", "1c", 0.5, 0.5, 0.5], ["Ge", "1d", 0, 0, 0.5], ["Ge", "2g", 0, 0.5, 0.8854]], "relaxed_in": "r²SCAN", "starting_structure": "a calculated one from the Alexandria database"}, "values": {"mean_charges_e": {"Ba": 1.26, "Pd": -0.66, "Cu": -0.11, "Ge": -0.11}, "charges_of_unlike_sites_e": {"Pd1": -0.58, "Pd2": -0.7, "Ge1": 0.02, "Ge2": 0.01, "Ge3": -0.23}, "mean_basin_volumes_Å3": {"Ba": 24.4, "Pd": 21.5, "Cu": 16.1, "Ge": 19.8}}, "ground_state": {"method": "r²SCAN", "program": "our DFT code", "energy_above_hull_meV_per_atom": 60, "magnetic_order": "none"}, "run_times": {"this_property": ["Our DFT code, r²SCAN single point with Bader charges (10 atoms, 432 k-points): 56 s on 4 vCPUs (AMD EPYC)."]}}